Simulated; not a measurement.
{"formula": "Ni2PdNpO8", "space_group": "Cmmm", "property": "magnetic ground state among collinear orders", "method": {"name": "r²SCAN+U (U = 2.4 eV on Ni)", "program": "dft", "known_error": "On oxides and halides with a U in our tests, it told rightly whether a magnet has a net moment or is an antiferromagnet in 158 of 184, missed measured ordered moments by 0.3 μB on average, and gave an order to 10 of 11 that really have none."}, "notes": ["The moments are spins alone, and a site's is that within a sphere whose radius is about 0.4 of its atom's shortest bond.", "A label such as O1 counts that element's sites, in the structure's order.", "The values with spin–orbit coupling rest on a further run, with no atom moved and the spins started along c. All the others leave it out. A small change in an actinide's spin doesn't show that the coupling matters little.", "The polarisation is averaged over about 0.1 eV.", "A partly filled 5f shell has several states in r²SCAN, and a calculation can end in one that is up to 0.1 eV per atom above the lowest, with another gap and another ranking of the magnetic orders.", "The moments on neptunium are the spins alone, without the orbital moment, which opposes the spin and is usually as large or larger. The real moments on neptunium, and their order, may be quite different, or they may vanish.", "The fillings of the 5f orbitals in these states weren't compared, so some of the difference between them may not be a coupling of the spins."], "caution": "Some of these results are doubtful; see the notes after them.", "structure": {"cell": {"a": 6.42, "b": 6.692, "c": 6.195}, "sites": [["Ni", "4k", 0, 0, 0.241], ["Pd", "2b", 0.5, 0, 0], ["Np", "2c", 0.5, 0, 0.5], ["O", "4g", 0.1977, 0, 0], ["O", "4h", 0.1897, 0, 0.5], ["O", "8n", 0, 0.3024, 0.2431]], "relaxed_in": "r²SCAN+U (U = 2.4 eV on Ni)", "starting_structure": "a calculated one from the Alexandria database"}, "values": {"magnetic_order": "ferromagnetic", "kind_of_order_is_decided_in_this_method": true, "net_moment_μB_per_formula_unit": 5.0, "magnetisation_T": 0.44, "site_moments_μB": {"Ni": 1.54, "Pd": 0.17, "Np": 0.94, "O1": 0.31, "O2": -0.06, "O3": -0.04}, "spin_polarisation_at_fermi_level_percent": 98, "whole_band_gap_of_the_insulating_spin_eV": 0.36, "with_spin_orbit": {"sizes_of_spin_moments_μB": {"Ni": 1.55, "Pd": 0.18, "Np": 0.82, "O": {"from": 0.02, "to": 0.32}}, "net_spin_moment_μB_per_formula_unit": 4.98}, "without_it_on_the_same_k_points": {"sizes_of_spin_moments_μB": {"Ni": 1.54, "Pd": 0.17, "Np": 0.95, "O": {"from": 0.04, "to": 0.31}}, "net_spin_moment_μB_per_formula_unit": 5.0}, "list_of_orders": [{"order": "parallel spins", "energy_meV_per_magnetic_atom": 0}, {"order": "spins opposed in none of the Ni–Ni pairs at 2.99 Å, none of the Ni–Np pairs at 3.59 Å and half at 3.71 Å", "energy_meV_per_magnetic_atom": 16.1}, {"order": "Ni opposed to Np (spins opposed in none of the Ni–Ni pairs at 2.99 Å, all of the Ni–Np pairs at 3.59 Å and all at 3.71 Å) (0.7 μB on Np)", "energy_meV_per_magnetic_atom": 20}, {"order": "spins opposed in all of the Ni–Ni pairs at 2.99 Å, half of the Ni–Np pairs at 3.59 Å and half at 3.71 Å (0.6 μB on Np)", "energy_meV_per_magnetic_atom": 68}]}, "ground_state": {"method": "r²SCAN+U", "program": "dft", "energy_above_hull_meV_per_atom": 92}, "notes_on_the_results": {"notes": ["By their coarse meshes of k-points, the list's energies can be several meV off.", "This is the lowest state found from 21 collinear starts. The list's distances and energies, per Ni or Np atom, are from rougher runs with fewer k-points, on the structure relaxed from parallel spins. An order that turns over less often, as with two layers up and two down, or unevenly, as with one spin in four, lies closer to parallel spins, at +16.1 meV per Ni or Np atom in the rougher runs, but isn't counted as the best other state. The list leaves out further states, from +25 up.", "The electrons with a U may settle in several states, and this is the lowest that a search found in this cell.", "It is a half-metal, with its gap in the minority spin. r²SCAN puts the filled 5f levels of neptunium too high and the empty ones too low, which can close a gap, and then makes its magnetic order and spin polarisation unreliable.", "The crystal comes out as a metal with its U, which suits insulators: a U favours moments, and an order of charges or orbitals that would open a gap can be missed."]}}